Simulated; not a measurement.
{"formula": "La3Au4Ga2", "space_group": "C2/m", "property": "electric field gradients and quadrupole couplings", "method": {"name": "r²SCAN", "program": "dft", "known_error": "These runs use's own PAW data, which differ from the ground state's."}, "notes": ["The gradients are for atoms at rest. Vzz is the tensor's principal value of largest size. A coupling is the size of eQVzz/h, for the isotope's tabulated quadrupole moment Q (Stone, IAEA, INDC(NDS)-0833, 2021). A site's number counts its element's sites in the structure's order.", "Spin–orbit coupling is left out, which can move the gradients at and beside Au. In our tests it moved some heavy elements' by next to nothing, and Bi's in Bi₂Se₃ by over half."], "caution": "Some of these results are doubtful; see the notes after them.", "structure": {"cell": {"a": 11.171, "b": 4.634, "c": 8.902, "beta": 112.34}, "sites": [["La", "2a", 0, 0, 0], ["La", "4i", 0.3493, 0, 0.3214], ["Au", "4i", 0.0814, 0, 0.401], ["Au", "4i", 0.2853, 0, 0.9343], ["Ga", "4i", 0.3616, 0, 0.6905]], "relaxed_in": "r²SCAN", "starting_structure": "a calculated one from the Alexandria database"}, "values": {"sites": {"La1": {"Vzz_1e21_V_per_m2": -1.22, "asymmetry": 0.37, "isotope": "139La", "quadrupole_coupling_size_MHz": 6.07, "highest_NQR_line_MHz": 1.28}, "La2": {"Vzz_1e21_V_per_m2": 3.3, "asymmetry": 0.35, "isotope": "139La", "quadrupole_coupling_size_MHz": 16.5, "highest_NQR_line_MHz": 3.48}, "Au1": {"Vzz_1e21_V_per_m2": 29.3, "asymmetry": 0.65, "Vzz_axis": "at 88° to its shortest bond (to Ga)", "isotope": "197Au", "quadrupole_coupling_size_MHz": 388, "highest_NQR_line_MHz": 207}, "Au2": {"Vzz_1e21_V_per_m2": 43.5, "asymmetry": 0.41, "Vzz_axis": "at 86° to its shortest bond (to Ga)", "isotope": "197Au", "quadrupole_coupling_size_MHz": 576, "highest_NQR_line_MHz": 296}, "Ga": {"Vzz_1e21_V_per_m2": 10.3, "asymmetry": 0.13, "isotope": "69Ga", "quadrupole_coupling_size_MHz": 42.4, "highest_NQR_line_MHz": 21.3}}}, "ground_state": {"method": "r²SCAN", "program": "dft", "energy_above_hull_meV_per_atom": 17, "magnetic_order": "none"}, "notes_on_the_results": {"notes": ["By Löwdin's projections in the DFT code, Au1's d orbitals hold 9.56 electrons, and dxy + dx²−y² − (dxz + dyz)/2 − dz² is −0.03, with z along the axis of Vzz; Au2's d orbitals hold 9.59 electrons, and dxy + dx²−y² − (dxz + dyz)/2 − dz² is −0.03, with z along the axis of Vzz. These counts move charge from anions to cations, so they compare only between sites with like neighbours, and to about 0.03 electron. A positive imbalance makes Vzz more positive, but uneven p orbitals, which aren't counted, often outweigh it.", "The gradient at Au1 and Au2 is less sure than the known error says. Those of linear gold(I) were 11 to 38% too small, and those of square-planar gold(III) up to 1.9 mm/s off, most of all where the measured one is near zero.", "At La1, La2 and Ga, a coarser mesh of k-points may change the gradient by up to a quarter, or by 0.04 × 10²¹ V/m² where it is small."]}, "run_times": {"this_property": ["r²SCAN single point with electric field gradients (9 atoms, 1,920 k-points): 79 s on 16 vCPUs (Intel Xeon).", "r²SCAN single point with electric field gradients on a coarser k-mesh as a check (9 atoms, 972 k-points): 2.4 min on 4 vCPUs (Intel Xeon).", "r²SCAN single point (9 atoms, 480 k-points): 18 s on 16 vCPUs (AMD EPYC).", "Together these used 35 vCPU-minutes."]}}